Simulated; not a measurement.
{"formula": "W5Si3", "space_group": "I4/mcm", "property": "shifts of the vibrations at Γ with pressure", "method": {"name": "harmonic modes at Γ, from force constants by perturbation theory in r²SCAN, in cells with 2% less and more volume, with the shape and atoms relaxed", "program": "The DFT code, with our own scripts for the modes and their slopes", "known_error": "In our only test on a metal, Sb, the slope was nearly twice the measured one, while in 14 insulators without moments, half of 62 measured slopes, all under 10 cm⁻¹ per GPa, were met within 0.4."}, "notes": ["A Grüneisen parameter is −d ln ν/d ln V, and a slope is that times the frequency over the bulk modulus, both at zero pressure and 0 K.", "In our tests, two codes' Grüneisen parameters differed by up to 0.15 for lines above 170 cm⁻¹, and mostly by up to 0.4 for those from 90 to 150, and none under 90 was compared. For a line near 90 cm⁻¹ that pressure softens fast, they were −5.9 and −4.4.", "The k-points can move a metal's low modes far: in our tests a denser mesh raised one by half in one metal, and made a large imaginary one real in another.", "The values leave out spin–orbit coupling."], "caution": "Some of these results are doubtful; see the notes after them.", "values": {"highest_mode_slope_cm-1_per_GPa": 3.3, "highest_mode_gruneisen_parameter": 2.01, "least_gruneisen_parameter_of_modes_from_50_cm-1": 1.47, "modes": [{"frequency_cm-1": 101, "symmetry": "Eg", "allowed_in": "Raman", "gruneisen_parameter": 2.2, "slope_cm-1_per_GPa": 0.8, "kinetic_energy_and_motion": "W 100%"}, {"frequency_cm-1": 107, "symmetry": "A2g", "allowed_in": "neither Raman nor infrared", "gruneisen_parameter": 2.5, "slope_cm-1_per_GPa": 0.9, "kinetic_energy_and_motion": "W 99%"}, {"frequency_cm-1": 110, "symmetry": "A2u", "allowed_in": "infrared", "gruneisen_parameter": 2.2, "slope_cm-1_per_GPa": 0.8, "kinetic_energy_and_motion": "W 97%"}, {"frequency_cm-1": 112, "symmetry": "Eu", "allowed_in": "infrared", "gruneisen_parameter": 1.9, "slope_cm-1_per_GPa": 0.8, "kinetic_energy_and_motion": "W 93%"}, {"frequency_cm-1": 118, "symmetry": "B1g", "allowed_in": "Raman", "gruneisen_parameter": 2.0, "slope_cm-1_per_GPa": 0.8, "kinetic_energy_and_motion": "W 93%"}, {"frequency_cm-1": 119, "symmetry": "Eg", "allowed_in": "Raman", "gruneisen_parameter": 2.5, "slope_cm-1_per_GPa": 1.0, "kinetic_energy_and_motion": "W 89%"}, {"frequency_cm-1": 120, "symmetry": "B2u", "allowed_in": "neither Raman nor infrared", "gruneisen_parameter": 2.0, "slope_cm-1_per_GPa": 0.8, "kinetic_energy_and_motion": "W 100%"}, {"frequency_cm-1": 120, "symmetry": "B1u", "allowed_in": "neither Raman nor infrared", "gruneisen_parameter": 3.0, "slope_cm-1_per_GPa": 1.3, "kinetic_energy_and_motion": "W 89%"}, {"frequency_cm-1": 129, "symmetry": "A1g", "allowed_in": "Raman", "gruneisen_parameter": 2.1, "slope_cm-1_per_GPa": 0.9, "kinetic_energy_and_motion": "W 96%"}, {"frequency_cm-1": 133, "symmetry": "Eu", "allowed_in": "infrared", "gruneisen_parameter": 2.0, "slope_cm-1_per_GPa": 0.9, "kinetic_energy_and_motion": "W 98%"}, {"frequency_cm-1": 133, "symmetry": "Eg", "allowed_in": "Raman", "gruneisen_parameter": 2.2, "slope_cm-1_per_GPa": 1.0, "kinetic_energy_and_motion": "W 85%"}, {"frequency_cm-1": 136, "symmetry": "B1g", "allowed_in": "Raman", "gruneisen_parameter": 2.0, "slope_cm-1_per_GPa": 1.0, "kinetic_energy_and_motion": "W 100%"}, {"frequency_cm-1": 138, "symmetry": "B2g", "allowed_in": "Raman", "gruneisen_parameter": 2.5, "slope_cm-1_per_GPa": 1.2, "kinetic_energy_and_motion": "W 98%"}, {"frequency_cm-1": 150, "symmetry": "Eu", "allowed_in": "infrared", "gruneisen_parameter": 2.6, "slope_cm-1_per_GPa": 1.4, "kinetic_energy_and_motion": "W 100%"}, {"frequency_cm-1": 159, "symmetry": "A1u", "allowed_in": "neither Raman nor infrared", "gruneisen_parameter": 2.6, "slope_cm-1_per_GPa": 1.5, "kinetic_energy_and_motion": "W 100%"}, {"frequency_cm-1": 160, "symmetry": "A2g", "allowed_in": "neither Raman nor infrared", "gruneisen_parameter": 1.6, "slope_cm-1_per_GPa": 0.9, "kinetic_energy_and_motion": "W 98%"}, {"frequency_cm-1": 168, "symmetry": "B2g", "allowed_in": "Raman", "gruneisen_parameter": 2.2, "slope_cm-1_per_GPa": 1.3, "kinetic_energy_and_motion": "W 100%"}, {"frequency_cm-1": 172, "symmetry": "A1g", "allowed_in": "Raman", "gruneisen_parameter": 2.41, "slope_cm-1_per_GPa": 1.4, "kinetic_energy_and_motion": "W 100%"}, {"frequency_cm-1": 176, "symmetry": "Eu", "allowed_in": "infrared", "gruneisen_parameter": 2.13, "slope_cm-1_per_GPa": 1.3, "kinetic_energy_and_motion": "W 99%"}, {"frequency_cm-1": 226, "symmetry": "A2u", "allowed_in": "infrared", "gruneisen_parameter": 2.88, "slope_cm-1_per_GPa": 2.3, "kinetic_energy_and_motion": "Si 92%; stretches W–Si"}, {"frequency_cm-1": 228, "symmetry": "B1u", "allowed_in": "neither Raman nor infrared", "gruneisen_parameter": 3.08, "slope_cm-1_per_GPa": 2.5, "kinetic_energy_and_motion": "Si 89%; stretches W–Si"}, {"frequency_cm-1": 254, "symmetry": "Eg", "allowed_in": "Raman", "gruneisen_parameter": 2.37, "slope_cm-1_per_GPa": 2.1, "kinetic_energy_and_motion": "Si 77%, W 23%; stretches W–Si"}, {"frequency_cm-1": 272, "symmetry": "B2g", "allowed_in": "Raman", "gruneisen_parameter": 2.25, "slope_cm-1_per_GPa": 2.1, "kinetic_energy_and_motion": "W 97%"}, {"frequency_cm-1": 280, "symmetry": "A2u", "allowed_in": "infrared", "gruneisen_parameter": 1.93, "slope_cm-1_per_GPa": 1.9, "kinetic_energy_and_motion": "Si 97%; stretches W–Si"}, {"frequency_cm-1": 385, "symmetry": "A2g", "allowed_in": "neither Raman nor infrared", "gruneisen_parameter": 1.47, "slope_cm-1_per_GPa": 2.0, "kinetic_energy_and_motion": "Si 99%; stretches W–Si"}, {"frequency_cm-1": 387, "symmetry": "Eg", "allowed_in": "Raman", "gruneisen_parameter": 1.73, "slope_cm-1_per_GPa": 2.3, "kinetic_energy_and_motion": "Si 97%; stretches W–Si"}, {"frequency_cm-1": 395, "symmetry": "Eu", "allowed_in": "infrared", "gruneisen_parameter": 1.58, "slope_cm-1_per_GPa": 2.2, "kinetic_energy_and_motion": "Si 94%; stretches W–Si"}, {"frequency_cm-1": 402, "symmetry": "B1g", "allowed_in": "Raman", "gruneisen_parameter": 1.61, "slope_cm-1_per_GPa": 2.3, "kinetic_energy_and_motion": "Si 92%; stretches W–Si"}, {"frequency_cm-1": 421, "symmetry": "Eu", "allowed_in": "infrared", "gruneisen_parameter": 1.6, "slope_cm-1_per_GPa": 2.4, "kinetic_energy_and_motion": "Si 96%; stretches W–Si"}, {"frequency_cm-1": 431, "symmetry": "Eu", "allowed_in": "infrared", "gruneisen_parameter": 1.69, "slope_cm-1_per_GPa": 2.5, "kinetic_energy_and_motion": "Si 92%; stretches W–Si"}, {"frequency_cm-1": 433, "symmetry": "B2g", "allowed_in": "Raman", "gruneisen_parameter": 1.65, "slope_cm-1_per_GPa": 2.5, "kinetic_energy_and_motion": "Si 94%; stretches W–Si"}, {"frequency_cm-1": 434, "symmetry": "A1g", "allowed_in": "Raman", "gruneisen_parameter": 1.67, "slope_cm-1_per_GPa": 2.5, "kinetic_energy_and_motion": "Si 95%; stretches W–Si"}, {"frequency_cm-1": 473, "symmetry": "A2g", "allowed_in": "neither Raman nor infrared", "gruneisen_parameter": 2.01, "slope_cm-1_per_GPa": 3.3, "kinetic_energy_and_motion": "Si 98%; stretches Si–Si and W–Si"}], "bulk_modulus_GPa": 287, "percent_change_of_axes_for_1_percent_of_volume": {"a": 0.3, "c": 0.4}}, "structure": {"cell": {"a": 9.618, "c": 4.941}, "sites": [["W", "4b", 0, 0.5, 0.25], ["W", "16k", 0.0755, 0.2236, 0], ["Si", "4a", 0, 0, 0.25], ["Si", "8h", 0.1678, 0.6678, 0]], "relaxed_in": "r²SCAN", "starting_structure": "a calculated one from the Materials Project"}, "ground_state": {"method": "r²SCAN", "program": "dft", "energy_above_hull_meV_per_atom": 20, "magnetic_order": "none"}, "notes_on_the_results": {"notes": ["If it's really a metal, free electrons largely hide the infrared lines.", "A separate calculation of its harmonic spectrum, by frozen waves, found no imaginary mode at its own wavevectors."]}, "run_times": {"this_property": ["r²SCAN relaxation in a fixed cell, 5 runs (16 atoms, 375 k-points): from 8 s (1 step) to 21 s (4 steps) on 16 vCPUs (AMD EPYC), summing to 66 s.", "r²SCAN DFPT Γ-point phonons with their ground state, 3 runs (16 atoms, 375 k-points): 15 min each on 16 vCPUs (AMD EPYC), summing to 45 min.", "Together these used 12 vCPU-hours."]}}